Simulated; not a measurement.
{"formula": "Li23Sr6", "space_group": "Fm-3m", "property": "orbital make-up of the electronic states", "method": {"name": "r²SCAN, with Löwdin's projections of the states", "program": "our DFT code", "known_error": "In our tests on 61 crystals, our DFT code and VASP agreed within 0.05 eV on a centre and 1 point on a share nine times in ten, but another choice of orbitals often changes a share by 10 to 60% of itself, and typically moves a centre by 0.1 eV, or by 0.3 for an early metal's d and 0.7 for a metal's p."}, "notes": ["Our DFT code projects the states on free atoms' orbitals, made orthogonal by Löwdin's method, and our own script averages over energy, so counts and shares are approximate.", "Densities of states are of both spins, and are converged to about 5%, except beside narrow peaks and in dips. Those at the Fermi level are averaged over about 0.1 eV, so beside a steep edge they take in its tail.", "The empty d shell of Sr is projected on for the shares, and not for the counts.", "The d shell of Sr is wide enough to take in part of the neighbours' states, so its weight at the Fermi level can be too high."], "caution": "Some of these results are doubtful; see the notes after them.", "structure": {"cell": {"a": 14.932}, "sites": [["Li", "4a", 0, 0, 0], ["Li", "24d", 0, 0.25, 0.25], ["Li", "32f", 0.1213, 0.1213, 0.1213], ["Li", "32f", 0.3226, 0.3226, 0.3226], ["Sr", "24e", 0.2941, 0, 0]], "relaxed_in": "r²SCAN", "starting_structure": "a measured one from the Crystallography Open Database"}, "values": {"states_at_the_fermi_level_per_eV_per_atom": 0.62, "mean_states_per_eV_per_atom_in_ranges_from_the_fermi_level": {"−1.5 to 0 eV": 0.46, "−0.3 to 0 eV": 0.59, "0 to 0.3 eV": 0.59, "0 to 1.5 eV": 0.67}, "shares_at_the_fermi_level_percent": {"Sr 4d": 38, "the rest": 62}, "states_at_the_fermi_level_per_eV_per_atom_of_its_element": {"Sr 4d": 1.15}}, "ground_state": {"method": "r²SCAN", "program": "our DFT code", "energy_above_hull_meV_per_atom": 0, "magnetic_order": "none"}, "notes_on_the_results": {"notes": ["This analysis names no shell of its elements.", "Within 1.5 eV of the Fermi level the density of states, per eV and atom and averaged over about 0.1 eV, is highest (0.98) at +0.60 eV. Within 1.5 eV of the Fermi level it is lowest (0.35) at the lower end of that range.", "The rest of the states lies in shells that aren't named, such as most elements' outer s, or in no orbital, as between the atoms. At the Fermi level it is so large that the named shells are a poor description. Most metals' empty p shells aren't projected on, so their neighbours' counts and shares take in part of that weight."]}, "run_times": {"this_property": ["Our DFT code, r²SCAN single point with density of states (29 atoms, 4×4×4 k-mesh, 8×8×8 k-mesh for the density of states): 27 s on 16 vCPUs (AMD EPYC)."]}}